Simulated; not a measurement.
{"formula": "Cr2O3", "space_group": "R-3c", "property": "the electronic and static permittivities, Born charges and optical vibrations at Γ", "method": {"name": "the dielectric response, starting from the crystal as relaxed in PBE", "program": "our DFT code", "run_in": "PBE", "as_run": ["Our DFT code calculated the response to a field and the vibrations at Γ by perturbation theory in PBE, for the relaxed crystal, in its magnetic order."], "by_quantity": ["birefringence: PBE, of the electrons alone, at long wavelengths; in size", "refractive index: PBE, of the electrons alone, at long wavelengths"], "in_general": "Perturbation theory gives the electronic permittivity and, except in most magnets, the Born charges. Where it can't take the ground state's functional, another stands in. Harmonic vibrations give the ions' part. Against measurements, r²SCAN's electronic permittivity was typically 5% off (HSE06's 2%), at worst 31% high or 66% low, and the top frequency 3%. Across 120 crystals, r²SCAN's static permittivity was typically 4% off below 20, and 21% above. Our DFT code gives the electrons' response and force constants. A repeat uses VASP. Our own scripts take slopes where runs give only forces or Berry phases, impose symmetry and sum rules, find the modes, and apply Gonze and Lee's formulas."}, "notes": ["Our DFT code calculated the response to a field and the vibrations at Γ by perturbation theory in PBE, for the relaxed crystal, in its magnetic order."], "values": {"electronic_permittivity": 9.88, "static_permittivity": 15.3, "refractive_index": 3.144, "birefringence": 0.121, "lowest_optical_vibration_at_Γ_in_cm⁻¹": 246, "highest_vibration_at_Γ_without_the_longitudinal_shift_in_cm⁻¹": 616, "highest_vibration_at_Γ_with_the_longitudinal_shift_in_cm⁻¹": 643}, "structure": {"cell": {"a": 4.938, "c": 13.807}, "sites": [["Cr", "12c", 0, 0, 0.1547], ["O", "18e", 0.3115, 0, 0.25]], "relaxed_in": "PBE", "starting_structure": "a measured one from the Crystallography Open Database"}, "notes_on_the_results": {"notes": ["Electronic permittivity ε∞, with the ions held: 9.63 in the plane of a and b and 10.40 along c, with a mean of 9.88. Well below the gap and above the vibrations, the mean gives a refractive index of 3.144, and the birefringence is 0.121, with the higher index for a field along c.", "Born charges in e, as means over directions: Cr +3.05, O −2.03 (principal values −2.87, −2.37 and −0.85).", "Static permittivity, with the ions free and the cell held: 14.3 in the plane of a and b and 17.2 along c, with a mean of 15.3. Of the 5.38 that the ions add to the mean, 2.40 comes from the vibration at 489 cm⁻¹ (kinetic energy 79% O and 21% Cr), 1.60 from that at 496 cm⁻¹ (86% O and 14% Cr) and 0.67 from that at 380 cm⁻¹ (83% O and 17% Cr). The polar vibrations' mean frequency, weighted by what each adds and taken over inverse squares, is 480 cm⁻¹.", "Optical vibrations at Γ, without the longitudinal shift, run from 246 to 616 cm⁻¹, and number 27. The lowest one's kinetic energy is 97% Cr, and the highest one's 100% O. With the field that a long polar wave brings, the highest frequency in any direction is 643 cm⁻¹, and that vibration's kinetic energy is 75% O and 25% Cr."]}, "run_times": {"this_calculation": ["Our DFT code, PBE DFPT Γ-point phonons, permittivity and Born charges with their ground state (10 atoms, 196 k-points, 256-point k-mesh for the field's response in a reduced basis, spin-polarised): 2.7 min on 16 vCPUs (Intel Xeon)."]}}